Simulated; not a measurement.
{"formula": "Tl2HgMnCl6", "space_group": "C2/m", "property": "Bader charges", "method": {"name": "r²SCAN+U+rVV10 (U = 1.7 eV on Mn), with Bader's analysis of the density", "program": "our DFT code", "known_error": "In our tests on over 100 crystals, our DFT code's and VASP's mean charges of an element differed by 0.01 e in the median, and by about 0.3 e at most, in perchlorates, where our DFT code's match a calculation with all the electrons."}, "notes": ["A Bader charge is not an oxidation state: in a salt it's usually smaller, and in an alloy it also counts how the atoms share the space.", "Our own script averages the atoms' charges, and gives any maximum of the density on a bond between two like atoms of a non-metal or metalloid to those atoms.", "The values leave out spin–orbit coupling.", "The remaining notes are on the crystal's structure and ground state.", "In our tests on five chlorides and bromides, the gap in r²SCAN with a U was up to 1.5 eV too narrow.", "r²SCAN+U+rVV10 can choose the wrong magnetic order, or give one to a crystal that really has none."], "values": {"mean_charges_e": {"Tl": 0.78, "Hg": 0.97, "Mn": 1.47, "Cl": -0.67}, "mean_basin_volumes_Å3": {"Tl": 31.3, "Hg": 19.2, "Mn": 10.9, "Cl": 28.1}}, "structure": {"cell": {"a": 12.231, "b": 7.146, "c": 7.4, "beta": 126}, "sites": [["Tl", "4i", 0.2473, 0, 0.7354], ["Hg", "2a", 0, 0, 0], ["Mn", "2d", 0, 0.5, 0.5], ["Cl", "4i", 0.2534, 0, 0.1747], ["Cl", "8j", 0.0434, 0.2562, 0.306]], "relaxed_in": "r²SCAN+U+rVV10 (U = 1.7 eV on Mn)", "starting_structure": "a calculated one from the Open Quantum Materials Database"}, "ground_state": {"method": "r²SCAN+U+rVV10", "program": "our DFT code", "energy_above_hull_meV_per_atom": 31, "magnetic_order": "antiferromagnetic"}, "run_times": {"this_property": ["Our DFT code, r²SCAN+U+rVV10 single point with Bader charges (20 atoms, 72 k-points, spin-polarised): 72 s on 16 vCPUs (Intel Xeon)."]}}